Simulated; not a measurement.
{"formula": "Sb5Se", "space_group": "Imm2", "property": "optical response and colour of a metal", "method": {"name": "r²SCAN+rVV10", "program": "dft", "known_error": "In our tests on 21 metals, its reflectance near 633 nm missed the measured one by 4 percentage points in the median, but by 19 to 28 in copper, TiN and AuAl₂, and in an earlier test by 38 in VN."}, "notes": ["The spectrum is that of independent particles, without local fields or spin–orbit coupling. The free electrons' damping isn't calculated, but taken as 0.1 eV. The transitions between bands are smeared by 0.1 eV, and their lifetimes, which would smooth peaks and dips, are left out.", "A reflectance is a flat surface's at normal incidence, and the colour is that of its mirror reflection in daylight. They and ε are means over polarisations. The film is free-standing and has that mean ε, and the sunlight is AM1.5G. The sphere is far smaller than the wavelength, and a value for a range is a mean over photon energy.", "The lowest plasmon is taken as the first energy at which ε₁ rises through zero with an ε₂ under 2, or under 5 if that zero is sharp. The strongest peak of energy loss can lie far higher. Over 8 eV ε₁ often grazes zero, so the plasmon can be many eV wide, and another zero could have counted. Its energy hasn't been tested against measurement."], "values": {"unscreened_plasma_energy_of_free_electrons_eV": 5.73, "least_unscreened_plasma_energy_over_polarisations_eV": 2.57, "polarisation_of_plasmon_and_onset": "along b", "lowest_plasmon_eV": 16.32, "interband_onset_eV": null, "reflectance_percent": {"450 nm": 78, "550 nm": 80, "633 nm": 81, "650 nm": 81}, "permittivity_at_633_nm": {"ε1": -29, "ε2": 26}, "interband_ε2": {"0.5 eV": 101, "0.75 eV": 60, "1 eV": 74, "1.25 eV": 75, "1.5 eV": 51, "2 eV": 24, "3 eV": 7.6, "5 eV": 3.1}, "plasmonic_quality_−ε1/ε2_at_633_nm": 1.1, "colour_CIELAB": {"L*": 92, "a*": 0, "b*": 1, "C*": 1}, "sunlight_absorbed_by_an_opaque_piece_percent": 21, "daylight_through_a_10_nm_film_percent": 16, "width_of_hyperbolic_range_eV": 0.0, "absorption_of_a_small_sphere_in_water_um2_per_um3": {"400 to 700 nm": 8.6, "700 to 1350 nm": 1.7}, "mean_interband_ε2_from_800_to_2500_nm": 71}, "structure": {"cell": {"a": 4.281, "b": 13.289, "c": 6.116}, "sites": [["Sb", "2a", 0, 0, 0], ["Sb", "4d", 0, 0.3287, 0.018], ["Sb", "4d", 0, 0.3294, 0.5431], ["Se", "2a", 0, 0, 0.5748]], "relaxed_in": "r²SCAN+rVV10", "starting_structure": "a calculated one from the Alexandria database"}, "ground_state": {"method": "r²SCAN+rVV10", "program": "dft", "energy_above_hull_meV_per_atom": 96, "magnetic_order": "none"}, "notes_on_the_results": {"notes": ["The free electrons' plasma energy is 5.73 eV (6.6 along a, 6.9 along b and 2.6 along c). The plasmon is given for light polarised along b, where the crystal conducts best. That polarisation's ε₁ first rises through zero at 5.96 eV, but with an ε₂ of 3.4 that is too damped to count as a plasmon. With such a loss a zero counts only if its width is under a fifth of its energy, and this one's width is 2.64 eV. The lowest zero that is sharp, or has little loss, is the plasmon at 16.32 eV.", "Up to 8 eV, the mean ε₂ of the transitions between bands has local peaks of 101 at 0.4 eV, 81 at 1.1 eV and 5.5 at 6.6 eV. For light polarised along b, the ε₂ of the transitions between bands is already over 1 at 0.3 eV, the lowest energy that is looked at, so no onset is given. A clear window, in which it stays under 1 just above the plasmon, is looked for only where the plasmon lies under 5 eV.", "At 633 nm, depending on the polarisation, it reflects 82% along a, 82% along b and 77% along c, a contrast of 5 points.", "Between 0.5 and 5 eV, a small sphere of it in water absorbs with its most prominent peak at 4.80 eV, where its cross-section for each volume is 182 μm² per μm³ and ε is −3.5 + 2.1i for the polarisation that absorbs most. The sphere's plasmon needs ε₁ near −3.5 and a small ε₂.", "From 0.3 eV, the lowest energy that is looked at, to 1.30 eV, ε₁ is negative for one polarisation and positive for another, and that is the widest of several such stretches. But to count as hyperbolic it has to be larger in size than ε₂ in both, and no such range is 0.05 eV wide. Within that stretch it comes nearest at 0.72 eV, where ε is −50 + 86i along a, −85 + 101i along b and 43 + 23i along c.", "The remaining notes are on the crystal's structure and ground state.", "The crystal's relaxation began in space group Cm with 6 atoms in the primitive cell, and ended within 0.03 Å of the higher symmetry of space group Imm2."]}, "run_times": {"this_property": ["r²SCAN+rVV10 single point with independent-particle optics (6 atoms, 360 k-points, 48 empty bands): 34 min on 4 vCPUs (AMD EPYC)."]}}